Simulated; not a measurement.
{"property": "adsorption energy beyond DFT", "adsorbate": "CH4", "adsorbate_name": "methane", "adsorbate_formula": "CH4", "surface": "bare α-Al₂O₃(0001)", "series": ["Adsorption of the hydrides of C, N, O and F on bare α-Al₂O₃(0001), changing the element", "Adsorption of the fluoromethanes on bare α-Al₂O₃(0001), changing the number of F", "Adsorption of CHx on bare α-Al₂O₃(0001), changing the number of H", "Adsorption of compounds of C on bare α-Al₂O₃(0001), changing the ligands", "Adsorption of the compounds MH4 on bare α-Al₂O₃(0001), changing the central atom M", "Adsorption of CH4 on bare oxides, changing the oxide", "Adsorption of CH4 on bare Al₂O₃, changing its form and face", "Adsorption of CH4 on α-Al₂O₃(0001), changing how the surface is ended"], "definition": "The energy of the slab with one adsorbate, less those of the relaxed clean slab and the free adsorbate, so that a negative one means binding. It has no zero-point, thermal or spin–orbit term.", "slab": "The slab was cut from the bulk crystal, with 4 Al–O₃–Al layers, of which the lowest is held. Its back is bare and relaxed. Its cell has 56 Al and 84 O, and one adsorbate on one side, which is 0.73 per nm².", "structures": "A value beyond DFT is from single points on r²SCAN+rVV10's lattice and structures, and not at its own minimum. The structure with the adsorbate is the lowest found in which it stays whole, from poses that learned potentials proposed. Its C is near enough to the surface's Al for a long or partial bond.", "methods": {"RPA": "Exact exchange and the RPA's correlation on PBEsol's orbitals, with PAW, cutoffs of 570 eV for the orbitals and 200 eV for the response, and the DFT code's own corrections for that cutoff and for the mesh. It takes the whole slab, without spin, in a cell 22 Å high, with the Γ point, and the free adsorbate in a box. rSE adds renormalised single excitations.", "the functionals": "Plane-wave PAW DFT, with a dipole correction and Gaussian smearing of 0.01 eV, extrapolated to none. r²SCAN+rVV10 relaxed the slabs at a cutoff of 570 eV with the Γ point. rev-vdW-DF2, RPBE-D3, HSE06-D3 and ωB97M-V are self-consistent single points on those structures, at 510 eV (570 for ωB97M-V). D3 is the dftd3 library's, with zero damping for RPBE and Becke–Johnson damping for HSE06. The free adsorbate is in a box, at Γ. The DFT code's cutoffs are the middle of a smooth edge, and its single points have its search for lower electronic states. The slab's runs have no spin, and that with the adsorbate was tested for a magnetic state."}, "known_errors": {"beyond DFT": "Against 25 measured energies of small molecules on bare MgO, TiO₂ and ZnO, RPA+rSE erred by 0.15 eV (24%) on average, nearly all by binding too strongly, which met our marks; RPA erred by 0.09 eV (15%) on average, which met our marks; r²SCAN+rVV10 erred by 0.12 eV (20%) in the same cases. In 76 adsorptions on covalent faces, mostly weak ones (with a median of 0.4 eV), correcting a cluster to CCSD(T) moved RPA+rSE by 0.03 eV (6%) on average, and the RPA alone lay 0.09 eV (17%) from the result. In tests of convergence alone, a finer mesh or a higher response cutoff moved the RPA by 0.01 eV (1%) on average.", "the functionals": "Against 25 measured energies of small molecules on bare MgO, TiO₂ and ZnO, r²SCAN+rVV10 passed our check. It missed them by 0.12 eV on average (20% of their mean), always binding too strongly, and changes between like cases by 0.08 eV (23%). The other methods' errors in the energies were 9% in rev-vdW-DF2, 17% in RPBE-D3, 24% in HSE06-D3 and 19% in ωB97M-V. In 76 adsorptions of molecules on silicon and, less often, its oxide and nitride, mostly weak ones, the mean differences from our values corrected to CCSD(T) were 8% (0.05 eV) for r²SCAN+rVV10, 10% for rev-vdW-DF2, 12% for ωB97M-V, 15% for RPBE-D3 and 17% for HSE06-D3. In 70 random cases, two searches that were at least as thorough as this one differed by over 0.05 eV in five (by up to 1.2 eV, or about 50%), and in a sixth only one of them found a minimum with the molecule whole. So a lower structure is missed in a few per cent or more. In 25 cases, 1.3 to 2 times the area moved the energy by 0.02 eV on average (1%), and 0.19 at most. In 27 cases on nine crystalline faces, a slab half as thick again moved it by 0.01 eV on average (1%) and 0.08 at most, but on rutile TiO₂(110) the thickness moved it by up to 0.3 eV (12%)."}, "adsorption_energy_eV": {"RPA+rSE": -0.3, "RPA": -0.22, "r²SCAN+rVV10": -0.38, "rev-vdW-DF2": -0.29, "RPBE-D3": -0.26, "HSE06-D3": -0.4, "ωB97M-V": -0.37}, "agreement": "All the methods agree on the sign.", "parts_of_RPA+rSE_eV": {"without_correlation": 0.21, "RPA_correlation": -0.43, "single_excitations": -0.08}, "structure": {"about": "In Å, from the slab's nearest atom, with z along the outward normal.", "cell_ang": [[12.576, 0.0, 0.0], [-6.288, 10.891, 0.0], [0.0, 0.0, 24.0]], "adsorbate": ["C 0.00 0.00 2.38", "H 0.31 -1.00 2.06", "H -1.02 0.24 2.06", "H 0.72 0.77 2.07", "H 0.00 0.00 3.47"], "nearest_atoms_of_the_slab": ["Al 0.00 0.00 0.00", "O 1.56 -0.58 -0.35", "O -1.28 -1.06 -0.35", "O -0.27 1.64 -0.35", "O -2.91 0.96 -0.32", "O 2.29 2.04 -0.32", "O 0.62 -3.00 -0.32", "Al -1.79 2.06 -1.20", "Al -0.89 -2.58 -1.20", "Al 2.68 0.52 -1.20"]}, "run_times": ["the RPA on PBEsol's orbitals, in the DFT code, 2 runs (140 to 145 atoms): 63 to 66 s each on one H200.", "the RPA on PBEsol's orbitals, for the free adsorbate, in the DFT code (5 atoms): 16 s on one H200."]}